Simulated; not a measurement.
{"material": "amorphous SiO₂/largely crystalline HfO₂ with an oxide layer of 75% Mo and 25% Ge", "family": "dipole layers between amorphous silica and largely crystalline hafnia", "design": {"dopant": "Ge", "codopant": "Mo", "share": 75}, "added_cations_1e14_per_cm2": {"Ge": 1.81, "Mo": 5.44}, "method": "Learned potentials made this structure. NEP89 quenched the two films, and PET-MAD relaxed them, and then, with every mass set to 25 u, melted the middle of the stack at 5000 K, held it at 3200 K for 4.5 ps, cooled it to 1400 K in 9 ps and then to 100 K, and relaxed it. r²SCAN at 500 eV (PAW, Γ point, dipole correction) then relaxed it for up to 12 steps, towards 0.12 eV/Å. Atoms tagged 0 stayed where the potentials put them, and those tagged 2 moved as one body. The undoped stacks' and crystalline oxides' values were calculated beforehand in the DFT code, with the same PAW files. A threshold shift is the vacuum step of a blank, which is the same stack with a layer of HfO₂, less this stack's.", "check_against_measurements": "This method missed its check: for six elements, differences between mean shifts were 0.32 V off, where 0.25 was allowed and predicting no change gives 0.44. That supports a large change's direction, and not its size. The other quantities are unchecked. No measured shift was compared for Ge. No measured shift was compared for Mo.", "limits": "There is no silicon channel, gate metal or fixed charge, and the layer was put at the interface by hand. The potentials have no explicit long-range electrostatics. PET-MAD's energies favour large dipoles more than r²SCAN's do, so it probably exaggerates differences between layers. The slab's free faces can set its gap. The melt's height is fixed by an assumed volume for each oxide, which the added thickness mostly repeats.", "note": "This is one small glass. Its step scatters from glass to glass by 0.6 to 1.2 V, depending on the layer, so only the mean of many is a prediction. A state's shares are as the DFT code divides it among the atoms, and another division would give other shares.", "zero_of_the_shifts": "The blank only adds HfO₂ to HfO₂, which should shift nothing, yet its vacuum step lies 0.26 ± 0.05 V from that of the stack with no layer, for an unknown cause. So the zero of these shifts is unsure by about that much, and those from the blank were mostly more negative than the measured ones. This layer's mean shift is negative from the blank and positive from the stack with no layer, so the calculation doesn't show which way it moves a threshold.", "threshold_shift_of_all_cells_V": {"mean": -0.179, "standard_error": 0.084, "cells": 123, "mean_from_the_stack_with_no_layer": 0.086}, "r2SCAN": {"vacuum_step_hafnia_less_silica_eV": -0.985, "slab_gap_eV": 1.889, "highest_filled_state_shares": {"O": 0.93, "Si": 0.0, "Hf": 0.06, "Ge": 0.0, "Mo": 0.0}, "lowest_empty_state_shares": {"O": 0.35, "Si": 0.0, "Hf": 0.02, "Ge": 0.0, "Mo": 0.63}, "threshold_shift_V": -0.659, "largest_force_left_eV_per_angstrom": 0.104, "dopants": {"Ge": {"effective_coordination_number": 3.98, "oxygen_bond_angstrom": 1.743, "share_of_its_oxygens_on_Si": 0.5, "share_of_its_oxygens_on_Hf": 0.12}, "Mo": {"effective_coordination_number": 3.99, "oxygen_bond_angstrom": 1.798, "share_of_its_oxygens_on_Si": 0.0, "share_of_its_oxygens_on_Hf": 0.43}}, "Si_O_Si_bridges": 46, "oxygens_on_one_Si": 4, "O_O_bonds": 0}, "structure_from_the_learned_potentials": {"cell_angstrom": [10.5, 10.5, 31.0], "elements": "O O O O O O Si Si Si O O O Si O Si Si Si Si O O O O O Si O O O Si O O Si O O O Si O O O Si O O Si O O O O O Si Si O Si O O O O O Si O O Si O Si O Si Si Si O O Si O O O O Hf Hf O Hf Hf O O Hf O O O Hf O O O O O O O Hf O Hf O O O O O Hf Hf O O O Hf Hf Hf O Hf O Hf O O O Hf O Hf O O O O O Hf O O O O O Hf O O Hf O Hf O O O Hf O O Hf Hf O O O O Ge O O O O O O O O Ge O O Mo Mo Mo Mo Mo O O Mo O O O O O O O", "tags": "110011000000110100011000011101011011011011000001000010111000010101010111122221121222212121222121212221222112111121121212212111122212111111112212111111111111111111111111111111", "positions_angstrom": [[5.125, 6.047, 15.339], [3.563, 5.294, 10.916], [2.245, 6.961, 6.268], [9.739, 0.756, 5.481], [9.663, 1.427, 9.883], [7.511, 10.242, 10.096], [4.377, 3.445, 7.049], [8.325, 4.834, 6.829], [2.793, 5.748, 7.196], [3.972, 4.904, 6.417], [1.731, 2.239, 9.119], [9.006, 8.667, 5.809], [4.653, 0.159, 12.445], [1.532, 8.995, 12.359], [6.05, 4.673, 9.057], [8.579, 0.697, 10.878], [5.438, 9.182, 6.885], [8.047, 7.608, 6.606], [8.058, 1.578, 7.252], [1.229, 1.072, 11.427], [3.54, 7.873, 10.725], [2.16, 9.079, 8.018], [0.265, 2.458, 7.058], [9.608, 6.411, 8.84], [4.755, 3.789, 8.609], [7.014, 3.916, 10.107], [1.564, 7.928, 16.782], [0.592, 10.071, 11.574], [3.973, 8.956, 6.21], [7.005, 4.16, 12.766], [6.451, 1.424, 7.129], [7.726, 1.879, 11.614], [3.162, 4.06, 13.12], [10.213, 9.863, 7.688], [10.343, 4.999, 11.497], [0.212, 3.545, 10.897], [1.187, 9.284, 5.61], [5.594, 6.128, 9.656], [4.245, 2.861, 13.001], [9.506, 5.06, 7.942], [9.571, 5.934, 10.4], [2.769, 5.417, 12.315], [5.422, 9.258, 8.528], [1.712, 4.614, 7.668], [3.032, 2.526, 6.935], [6.487, 8.022, 6.479], [5.645, 2.652, 6.417], [4.027, 6.511, 9.95], [9.346, 2.083, 6.391], [3.34, 6.514, 8.508], [2.411, 8.58, 6.482], [6.914, 4.845, 7.676], [5.026, 0.072, 10.871], [8.411, 7.38, 8.215], [0.533, 9.439, 10.111], [9.503, 10.327, 11.946], [0.603, 2.092, 10.311], [0.404, 7.352, 8.611], [8.251, 6.157, 5.892], [1.647, 2.975, 7.69], [6.047, 0.08, 6.326], [2.989, 8.231, 12.241], [5.942, 1.275, 8.662], [6.777, 3.189, 11.522], [10.173, 9.781, 6.067], [5.965, 10.417, 9.563], [8.738, 3.546, 5.908], [5.689, 8.745, 15.082], [0.667, 8.96, 8.632], [5.19, 2.894, 11.674], [7.427, 6.757, 13.602], [3.622, 1.36, 12.854], [1.9, 0.344, 17.599], [2.04, 4.45, 23.987], [9.037, 4.444, 23.993], [0.288, 0.309, 23.695], [0.293, 7.034, 25.088], [7.301, 8.264, 21.372], [3.83, 9.758, 19.88], [7.291, 5.559, 23.708], [0.155, 2.363, 21.446], [7.291, 0.31, 23.702], [5.542, 5.89, 25.519], [0.272, 3.03, 23.504], [3.789, 1.781, 25.088], [2.908, 7.009, 20.39], [2.038, 0.641, 25.505], [5.408, 7.096, 21.385], [5.537, 3.078, 25.472], [8.872, 8.265, 19.643], [2.048, 8.334, 25.451], [3.807, 8.283, 23.5], [0.284, 1.782, 25.087], [9.694, 8.207, 17.251], [3.798, 7.036, 25.087], [2.324, 1.872, 20.93], [9.044, 8.331, 25.465], [8.561, 3.104, 17.512], [2.044, 5.894, 25.511], [2.032, 3.08, 25.454], [5.544, 9.696, 23.983], [0.172, 8.75, 20.971], [9.04, 0.636, 25.513], [3.793, 0.31, 23.693], [5.548, 8.332, 25.463], [7.32, 2.718, 21.263], [5.65, 0.313, 20.081], [5.543, 4.445, 23.996], [5.642, 9.596, 21.836], [3.851, 3.068, 21.403], [0.28, 3.856, 20.035], [1.946, 5.353, 20.168], [5.535, 0.635, 25.511], [8.965, 9.298, 21.904], [2.008, 9.353, 21.794], [7.287, 1.782, 25.095], [8.873, 1.64, 21.701], [9.039, 9.695, 23.986], [6.553, 6.52, 18.544], [9.046, 5.888, 25.517], [3.797, 3.031, 23.507], [7.567, 7.0, 16.483], [3.795, 5.558, 23.703], [2.09, 0.247, 19.658], [5.988, 0.371, 13.374], [2.188, 4.321, 21.9], [7.734, 6.372, 21.065], [9.031, 3.079, 25.471], [7.285, 3.029, 23.51], [2.042, 9.7, 23.98], [10.39, 2.43, 15.534], [0.29, 5.556, 23.702], [3.825, 8.385, 21.377], [5.685, 4.244, 21.84], [9.25, 5.286, 20.288], [0.263, 6.593, 20.72], [0.315, 0.474, 20.593], [1.002, 9.056, 19.167], [7.521, 4.942, 17.363], [7.401, 4.256, 19.655], [0.287, 8.281, 23.502], [7.296, 7.036, 25.094], [5.808, 5.539, 20.26], [7.297, 8.28, 23.505], [4.25, 1.655, 18.977], [1.233, 5.66, 11.928], [4.025, 9.261, 12.894], [8.07, 5.095, 13.731], [9.568, 4.9, 12.908], [1.455, 5.557, 18.145], [3.113, 6.827, 13.065], [5.22, 1.104, 16.329], [5.398, 1.734, 21.513], [3.096, 3.072, 16.824], [5.741, 3.812, 17.43], [8.988, 4.13, 21.883], [6.048, 1.383, 14.777], [0.134, 5.786, 15.694], [3.946, 4.498, 19.895], [7.759, 8.154, 18.189], [9.1, 1.833, 16.416], [0.712, 9.605, 16.983], [6.35, 7.193, 15.078], [4.553, 2.48, 17.389], [7.383, 9.527, 17.295], [7.119, 1.47, 19.651], [0.335, 6.545, 17.17], [9.236, 5.803, 18.174], [6.537, 8.961, 19.564], [7.9, 4.624, 15.393], [5.172, 2.856, 14.364], [0.651, 9.965, 15.341], [7.735, 1.453, 15.201], [9.699, 0.422, 17.358]]}, "structure_after_r2SCAN": {"cell_angstrom": [10.5, 10.5, 31.0], "elements": "O O O O O O Si Si Si O O O Si O Si Si Si Si O O O O O Si O O O Si O O Si O O O Si O O O Si O O Si O O O O O Si Si O Si O O O O O Si O O Si O Si O Si Si Si O O Si O O O O Hf Hf O Hf Hf O O Hf O O O Hf O O O O O O O Hf O Hf O O O O O Hf Hf O O O Hf Hf Hf O Hf O Hf O O O Hf O Hf O O O O O Hf O O O O O Hf O O Hf O Hf O O O Hf O O Hf Hf O O O O Ge O O O O O O O O Ge O O Mo Mo Mo Mo Mo O O Mo O O O O O O O", "tags": "110011000000110100011000011101011011011011000001000010111000010101010111122221121222212121222121212221222112111121121212212111122212111111112212111111111111111111111111111111", "positions_angstrom": [[5.237, 6.174, 15.421], [3.594, 5.291, 10.908], [2.245, 6.961, 6.268], [9.739, 0.756, 5.481], [9.678, 1.402, 9.858], [7.538, 10.213, 10.053], [4.377, 3.445, 7.049], [8.325, 4.834, 6.829], [2.793, 5.748, 7.196], [3.972, 4.904, 6.417], [1.731, 2.239, 9.119], [9.006, 8.667, 5.809], [4.704, 0.135, 12.46], [1.581, 9.016, 12.357], [6.05, 4.673, 9.057], [8.596, 0.667, 10.849], [5.438, 9.182, 6.885], [8.047, 7.608, 6.606], [8.058, 1.578, 7.252], [1.229, 1.086, 11.431], [3.568, 7.87, 10.728], [2.16, 9.079, 8.018], [0.265, 2.458, 7.058], [9.608, 6.411, 8.84], [4.755, 3.789, 8.609], [7.012, 3.923, 10.112], [1.735, 8.063, 16.752], [0.619, 10.075, 11.574], [3.973, 8.956, 6.21], [7.056, 4.074, 12.794], [6.451, 1.424, 7.129], [7.724, 1.842, 11.568], [3.154, 4.032, 13.086], [10.213, 9.863, 7.688], [10.35, 4.995, 11.476], [0.186, 3.538, 10.869], [1.187, 9.284, 5.61], [5.608, 6.136, 9.643], [4.247, 2.838, 12.989], [9.506, 5.06, 7.942], [9.568, 5.939, 10.398], [2.779, 5.401, 12.295], [5.422, 9.258, 8.528], [1.712, 4.614, 7.668], [3.032, 2.526, 6.935], [6.487, 8.022, 6.479], [5.645, 2.652, 6.417], [4.043, 6.513, 9.944], [9.346, 2.083, 6.391], [3.34, 6.514, 8.508], [2.411, 8.58, 6.482], [6.914, 4.845, 7.676], [5.075, 0.057, 10.885], [8.411, 7.38, 8.215], [0.568, 9.442, 10.111], [9.52, 10.306, 11.925], [0.601, 2.088, 10.302], [0.404, 7.352, 8.611], [8.251, 6.157, 5.892], [1.647, 2.975, 7.69], [6.047, 0.08, 6.326], [3.025, 8.224, 12.246], [5.942, 1.275, 8.662], [6.787, 3.161, 11.511], [10.173, 9.781, 6.067], [5.983, 10.411, 9.557], [8.738, 3.546, 5.908], [5.883, 8.824, 15.063], [0.667, 8.96, 8.632], [5.198, 2.895, 11.669], [7.447, 6.738, 13.543], [3.653, 1.324, 12.854], [2.039, 0.502, 17.599], [2.229, 4.572, 23.962], [9.226, 4.566, 23.968], [0.478, 0.431, 23.67], [0.483, 7.156, 25.064], [7.486, 8.377, 21.35], [4.021, 9.874, 19.843], [7.481, 5.681, 23.683], [0.337, 2.511, 21.423], [7.481, 0.432, 23.677], [5.732, 6.012, 25.494], [0.462, 3.152, 23.479], [3.979, 1.903, 25.063], [3.121, 7.124, 20.361], [2.228, 0.763, 25.48], [5.603, 7.238, 21.336], [5.726, 3.2, 25.448], [9.059, 8.318, 19.63], [2.238, 8.456, 25.426], [3.997, 8.405, 23.475], [0.474, 1.904, 25.062], [9.866, 8.324, 17.244], [3.988, 7.158, 25.063], [2.513, 1.991, 20.925], [9.233, 8.453, 25.44], [8.782, 3.217, 17.477], [2.234, 6.016, 25.486], [2.221, 3.202, 25.429], [5.733, 9.817, 23.959], [0.34, 8.884, 20.953], [9.229, 0.758, 25.488], [3.982, 0.432, 23.668], [5.738, 8.454, 25.438], [7.512, 2.844, 21.23], [5.829, 0.44, 20.051], [5.732, 4.567, 23.971], [5.835, 9.723, 21.799], [4.038, 3.192, 21.387], [0.472, 4.013, 20.007], [2.142, 5.479, 20.137], [5.724, 0.757, 25.486], [9.144, 9.42, 21.878], [2.194, 9.481, 21.75], [7.477, 1.904, 25.07], [9.06, 1.778, 21.679], [9.228, 9.817, 23.961], [6.745, 6.642, 18.53], [9.236, 6.01, 25.492], [3.987, 3.153, 23.482], [7.758, 7.072, 16.456], [3.985, 5.68, 23.678], [2.27, 0.37, 19.656], [6.04, 0.389, 13.378], [2.379, 4.45, 21.868], [7.909, 6.476, 21.08], [9.22, 3.201, 25.446], [7.475, 3.15, 23.485], [2.231, 9.821, 23.955], [10.488, 2.479, 15.413], [0.479, 5.678, 23.677], [4.009, 8.516, 21.351], [5.87, 4.369, 21.809], [9.441, 5.444, 20.268], [0.475, 6.727, 20.689], [0.494, 0.611, 20.578], [1.172, 9.19, 19.138], [7.706, 5.025, 17.37], [7.598, 4.394, 19.612], [0.477, 8.403, 23.478], [7.485, 7.157, 25.07], [5.985, 5.665, 20.245], [7.487, 8.402, 23.48], [4.418, 1.775, 18.958], [1.254, 5.644, 11.876], [4.094, 9.223, 12.903], [8.095, 5.086, 13.706], [9.596, 4.908, 12.894], [1.645, 5.693, 18.104], [3.111, 6.809, 13.057], [5.36, 1.17, 16.343], [5.585, 1.858, 21.482], [3.262, 3.197, 16.827], [5.915, 3.909, 17.417], [9.196, 4.256, 21.844], [6.125, 1.43, 14.758], [0.298, 5.914, 15.66], [4.137, 4.611, 19.867], [7.943, 8.258, 18.16], [9.222, 1.925, 16.356], [0.88, 9.733, 16.993], [6.499, 7.256, 15.084], [4.718, 2.586, 17.367], [7.562, 9.601, 17.228], [7.295, 1.603, 19.616], [0.514, 6.668, 17.138], [9.436, 5.904, 18.139], [6.758, 9.099, 19.517], [7.979, 4.681, 15.384], [5.171, 2.86, 14.352], [0.811, 10.082, 15.35], [7.814, 1.577, 15.166], [9.835, 0.533, 17.316]]}, "run_times": ["melt and quench of 2 cells with the learned potential PET-MAD, 64 runs (174 atoms): 3,781 to 7,024 s each on 4 vCPUs (AMD EPYC, Intel Xeon).", "r²SCAN relaxation, 128 runs (174 atoms): 132 to 1,080 s each on 16 vCPUs (AMD EPYC, Intel Xeon).", "HSE06 single point, 3 runs (174 atoms): 662 to 1,084 s each on 16 vCPUs (AMD EPYC, Intel Xeon)."]}